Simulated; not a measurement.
{"title": "On YF₃(010), one Y atom takes 2 CO", "sort": "ligand addition", "process": "A model of a step in thermal atomic layer etching. Materials and reagents are varied systematically, so this pair needn't be a known or workable etch.", "surface": "YF₃(010). The reacting atom is one of the top Y atoms, chosen for its low coordination. It starts with 8 F as neighbours, of which no F is terminal.", "notation": "Each energy is that of its equation's right side less the left, so it's negative where energy is released. What isn't in square brackets is a gas.", "series": [{"series": "On fluorides and fluorinated surfaces, a metal atom takes 2 CO", "what_changes": "the surface", "here": "YF₃(010)"}, {"series": "On YF₃(010), one Y atom takes 2 of a neutral base", "what_changes": "the ligand", "here": "CO"}, {"series": "On YF₃(010), one Y atom takes one CO after another", "what_changes": "their number", "here": 2}], "method": {"slab": "The slab was cut from the crystal, at r²SCAN+rVV10's lattice, as a stoichiometric and nonpolar one whose ending the learned potential PET-MAD chose. Both its sides were relaxed in r²SCAN+rVV10 before its lowest atoms were held. For this record DFT relaxed all but the 36 held atoms of the slab's 144 (Y₃₆F₁₀₈), in a periodic cell of 13.02 by 13.46 Å at 71° (1.66 nm²) that is 30 Å high.", "dft": "Plane-wave PAW DFT in our DFT code, with a cutoff of 570 eV (around which the plane waves fade out), the Γ point alone, Gaussian smearing of 0.02 eV and a dipole correction. Each gas is one molecule in a box, at the same cutoff. Structures were converged on r²SCAN+rVV10's own forces, to 0.03 eV/Å unless a doubt says otherwise, by our optimiser, in which a learned potential only chooses the next point. Each energy is then a single point with a search for lower electronic states, magnetic ones included. The values in HSE06-D3(BJ), rev-vdW-DF2, RPBE and ωB97M-V are such single points on r²SCAN+rVV10's structures, and not those methods' own minima or saddles. RPBE has no dispersion term, so can put a state that dispersion binds, as it does a large adsorbed molecule, far too high.", "search": "Each changed surface was searched with the potential PET-MAD-S 1.6, learned from r²SCAN without spin, with D3(BJ) added, in 144 to 480 relaxations from random starts, short hot dynamics, ligands placed anew and hops of anions. Only forms in which every ligand is whole and bonded to the reacting atom, and no other metal atom has moved by over 1.6 Å, were counted. Those counts include a deeper search, from new starts and with more moves of anions, for the surface without its Y atom and 3 F. The vacancy was also searched without the limit on moves, which gained 0.1 eV at most. Molecules' shapes and spins were searched with the learned potential OrbMol-v2. DFT relaxed the lowest one or few of each, and its own lowest is given. A lower form may exist.", "crystal": "The bulk crystal is YF₃ in the space group Pnma, relaxed in r²SCAN+rVV10, with a 4×3×5 mesh of k-points."}, "known_errors": ["This sort of step hasn't been checked against measurements on surfaces.", "A search with twice the effort and another seed led DFT to a form of one of the changed surfaces over 0.1 eV lower in 11 of 46 repeated cases (by up to 1.33 eV). Those repeats were made without any deeper search. On halides, slabs with 1.5 to 2.1 times the atoms changed 12 cases' energies by 0.076 eV on average (2.1% of their mean size), and by at most 0.22. VASP, on the same structures and where it found the same total moments, changed 26 cases' energies by 0.035 eV on average (1.3% of their mean size), and by at most 0.18. A finer k-mesh changed 24 cases' energies by 0.007 eV on average (0.2% of their mean size), and by at most 0.08.", "With two or more ligands on the atom, one search alone can miss a far lower form. ", "Molecules and crystals passed our check of the changes between like cases, against measured or tabulated enthalpies, which include the vibrations that these energies lack. r²SCAN+rVV10's mean errors, with their shares of the enthalpies' mean size, were 0.17 eV (5%) for 19 sublimations of halides, 0.10 eV (9%) for 13 gaseous dimers and adducts, 0.31 eV (33%) for 9 gas reactions that each exchange two to four F for Cl (half of it from InF₃ alone) and 0.33 eV (35%) for 4 reactions that form gaseous acetylacetonates. In the first two groups its values mostly lie above the enthalpies. On r²SCAN+rVV10's structures the four shares were 4, 8, 50 and 52% in HSE06-D3(BJ); 11, 10, 39 and 46% in rev-vdW-DF2; 43, 42, 41 and 53% in RPBE; 4, 5, 35 and 24% in ωB97M-V.", "Energies are electronic ones, extrapolated to no smearing, with no zero-point, thermal or entropy terms and no spin–orbit coupling. They hold for this slab and coverage, and the slab's size wasn't varied for this case.", "These are differences between minima. No barrier was calculated, nor any decomposition of the ligands, and each gas is the one written molecule, though some would condense or form larger ones."], "values": [{"quantity": "energy for the atom to leave as its plain halide", "definition": "[the starting surface] → [the surface without its Y atom and 3 F] + YF₃", "eV": {"r²SCAN+rVV10": 6.57, "HSE06-D3(BJ)": 5.97, "rev-vdW-DF2": 5.6, "RPBE": 3.51, "ωB97M-V": 6.66}, "agreement": "The 4 methods with dispersion agree on the sign, and span 1.06 eV, or 16% of r²SCAN+rVV10's value. RPBE, without dispersion, has the same sign as r²SCAN+rVV10."}, {"quantity": "energy of the whole removal from this site", "definition": "[the starting surface] + 2 CO → [the surface without its Y atom and 3 F] + YF₃(CO)₂", "eV": {"r²SCAN+rVV10": 5.55, "HSE06-D3(BJ)": 5.01, "rev-vdW-DF2": 4.64, "RPBE": 2.81, "ωB97M-V": 5.73}, "agreement": "The 4 methods with dispersion agree on the sign, and span 1.09 eV, or 20% of r²SCAN+rVV10's value. RPBE, without dispersion, has the same sign as r²SCAN+rVV10."}, {"quantity": "energy of the whole removal from the bulk crystal", "definition": "[one Y atom's share of the bulk crystal] + 2 CO → YF₃(CO)₂", "eV": {"r²SCAN+rVV10": 3.8, "HSE06-D3(BJ)": 3.54, "rev-vdW-DF2": 3.16, "RPBE": 1.91, "ωB97M-V": 3.89}, "agreement": "The 4 methods with dispersion agree on the sign, and span 0.73 eV, or 19% of r²SCAN+rVV10's value. RPBE, without dispersion, has the same sign as r²SCAN+rVV10."}], "notes": ["In 144 relaxations, from the site as it was prepared, the potential found no minimum for the Y atom with 2 CO on it, or for a state on the way to it. Most often a ligand was no longer bonded to the reacting atom. So the values that need it aren't given."], "states": {"about": "All of these are r²SCAN+rVV10's, unless a key names another method. An atom's number is its place in the cell, and a bonded neighbour is any atom within about 1.3 times the sum of the covalent radii. A slab's gap and edges are those of the whole thin slab at its k-points, surface states and underside included, so they aren't the material's own. Where a molecule has no bound empty level, its LUMO is a state of its box. The dipole is the whole cell's, and is positive where its positive end is on top. Numbers differ from state to state. Positions are those of the reacting atom, its ligands and their bonded neighbours, or of the atoms around a vacancy, with the vacuum along +z.", "each": [{"state": "the starting surface", "formula": "Y₃₆F₁₀₈", "bonded_neighbours_Å": {"Y27": "8 F at 2.22 to 2.46"}, "bonds_that_tie_it_to_the_surface_Å": {"Y27": [2.22, 2.22, 2.26, 2.27, 2.28, 2.32, 2.39, 2.46]}, "bader_charges_e": {"Y27": 2.43}, "gap_eV": {"r²SCAN+rVV10": 7.86, "HSE06-D3(BJ)": 9.2}, "band_edges_from_the_vacuum_eV": {"r²SCAN+rVV10": {"highest_filled": -9.48, "lowest_empty": -1.62}, "HSE06-D3(BJ)": {"highest_filled": -10.58, "lowest_empty": -1.39}}, "dipole_e_Å": 0.01, "positions_Å": "Y27 10.50 5.57 14.11; F57 12.57 6.51 14.15; F61 10.30 7.43 12.80; F67 8.23 6.51 14.16; F95 11.31 3.32 14.16; F101 11.38 5.33 11.98; F102 9.23 4.24 12.80; F124 10.25 7.39 15.37; F128 9.29 4.20 15.37"}, {"state": "the surface with 1 CO on its Y atom", "formula": "Y₃₆COF₁₀₈", "bonded_neighbours_Å": {"Y27": "8 F at 2.25 to 2.46, C145 2.70"}, "bonds_that_tie_it_to_the_surface_Å": {"Y27": [2.25, 2.26, 2.28, 2.29, 2.3, 2.35, 2.39, 2.46]}, "ligands'_bonds_to_metal_atoms_Å": ["CO: C145–Y27 2.70"], "rise_from_its_starting_place_Å": 0.05, "bader_charges_e": {"Y27": 2.41, "C145": 1.2, "sum over the ligands": 0.03}, "gap_eV": {"r²SCAN+rVV10": 6.97, "HSE06-D3(BJ)": 8.64}, "dipole_e_Å": 0.1}, {"state": "CO", "formula": "CO", "bader_charges_e": {"C1": 1.21}}, {"state": "the surface without its Y atom and 3 F", "formula": "Y₃₅F₁₀₅", "other_starts_relaxed_by_dft_lie_higher_by_eV": [0.08, 0.15], "bonded_neighbours_Å": {"F100": "Y27 2.15, Y29 2.22", "F60": "Y11 2.14, Y12 2.28", "F99": "Y12 2.16, Y26 2.18", "F124": "Y11 2.20, Y30 2.24", "F93": "Y25 2.17, Y27 2.21", "Y27": "F100 2.15, F96 2.20, F93 2.21, F103 2.22, F107 2.28, F125 2.28, F102 2.41", "Y11": "F60 2.14, F124 2.20, F70 2.23, F121 2.24, F64 2.25, F66 2.28, F57 2.48", "F56": "Y8 2.17, Y34 2.24"}, "gap_eV": {"r²SCAN+rVV10": 7.24, "HSE06-D3(BJ)": 8.47}, "dipole_e_Å": 0.33, "positions_Å": "Y11 9.01 8.77 13.99; Y27 9.16 2.35 14.03; F56 13.67 7.05 15.16; F60 10.40 7.58 12.88; F93 11.24 2.96 14.44; F99 11.41 5.34 11.85; F100 9.31 4.11 12.81; F124 8.19 6.81 14.54"}, {"state": "YF₃(CO)₂", "formula": "YC₂O₂F₃", "other_starts_relaxed_by_dft_lie_higher_by_eV": [0.09], "bonded_neighbours_Å": {"Y1": "F3 2.01, F4 2.01, F2 2.01, C7 2.71, C5 2.72"}, "bader_charges_e": {"Y1": 2.27, "F2": -0.78, "F3": -0.78, "F4": -0.78, "C5": 1.18, "C7": 1.18}, "homo_lumo_gap_eV": {"r²SCAN+rVV10": 5.14, "HSE06-D3(BJ)": 6.79}, "positions_Å": "Y1 8.39 9.01 9.01; F2 9.17 7.82 7.58; F3 6.40 8.99 9.36; F4 9.59 10.21 10.10; C5 8.05 10.98 7.16; O6 7.91 11.78 6.39; C7 8.73 7.04 10.84; O8 8.87 6.22 11.60"}, {"state": "YF₃", "formula": "YF₃", "bonded_neighbours_Å": {"Y1": "F2 1.99, F4 1.99, F3 1.99"}, "bader_charges_e": {"Y1": 2.32, "F4": -0.77}}]}, "run_times": ["r²SCAN+rVV10 relaxation in our DFT code, with the learned potential PET-MAD choosing the steps, 8 runs (140 to 146 atoms): 48 to 87 s each on 16 vCPUs (AMD EPYC).", "r²SCAN+rVV10 single point in our DFT code, with a search for lower electronic states, 8 runs (140 to 146 atoms): 97 to 217 s each on 16 vCPUs (AMD EPYC, Intel Xeon).", "search for low forms with the learned potential PET-MAD and D3(BJ), 6 runs (140 to 146 atoms): 934 to 5,103 s each on 16 vCPUs (AMD EPYC, Intel Xeon).", "search for low forms with the learned potential PET-MAD and D3(BJ) (144 atoms): 2,673 s on 32 vCPUs (AMD EPYC).", "rev-vdW-DF2 single point in our DFT code, with a search for lower electronic states, 4 runs (140 to 146 atoms): 47 to 138 s each on 16 vCPUs (AMD EPYC, AMD EPYC 9755).", "RPBE single point in our DFT code, with a search for lower electronic states, 4 runs (140 to 146 atoms): 35 to 157 s each on 16 vCPUs (AMD EPYC, Intel Xeon).", "HSE06-D3(BJ) single point in our DFT code, with a search for lower electronic states, 2 runs (140 to 144 atoms): 19 to 22 s each on one H200.", "ωB97M-V single point in our DFT code, with a search for lower electronic states, 2 runs (140 to 144 atoms): 54 s each on one H200.", "HSE06-D3(BJ) single point in our DFT code, with a search for lower electronic states (146 atoms): 687 s on 16 vCPUs (Intel Xeon).", "ωB97M-V single point in our DFT code, with a search for lower electronic states (146 atoms): 9,472 s on 16 vCPUs (Intel Xeon).", "search for a molecule's low forms with the learned potential OrbMol-v2, 3 runs (3 to 8 atoms): 7 to 24 s each on 8 vCPUs (AMD EPYC, Intel Xeon).", "r²SCAN+rVV10 relaxation of a molecule in our DFT code, with the learned potential OrbMol-v2 choosing the steps, 4 runs (2 to 8 atoms): 11 to 38 s each on 16 vCPUs (AMD EPYC, Intel Xeon).", "r²SCAN+rVV10 single point of a molecule in our DFT code, with a search for lower electronic states, 4 runs (2 to 8 atoms): 36 to 303 s each on 8 vCPUs (AMD EPYC, Intel Xeon).", "rev-vdW-DF2 single point of a molecule in our DFT code, with a search for lower electronic states, 3 runs (2 to 8 atoms): 18 to 56 s each on 8 vCPUs (AMD EPYC, AMD EPYC 9755).", "RPBE single point of a molecule in our DFT code, with a search for lower electronic states, 3 runs (2 to 8 atoms): 11 to 42 s each on 8 vCPUs (AMD EPYC, AMD EPYC 9755).", "HSE06-D3(BJ) single point of a molecule in our DFT code, with a search for lower electronic states, 2 runs (2 to 4 atoms): 18 to 25 s each on 8 vCPUs (AMD EPYC).", "ωB97M-V single point of a molecule in our DFT code, with a search for lower electronic states, 2 runs (2 to 4 atoms): 92 to 103 s each on 8 vCPUs (AMD EPYC).", "HSE06-D3(BJ) single point in our DFT code, with a search for lower electronic states (140 atoms): 21 s on one H100.", "ωB97M-V single point in our DFT code, with a search for lower electronic states (140 atoms): 56 s on one H100.", "HSE06-D3(BJ) single point of a molecule in our DFT code, with a search for lower electronic states (8 atoms): 27 s on 16 vCPUs (AMD EPYC).", "ωB97M-V single point of a molecule in our DFT code, with a search for lower electronic states (8 atoms): 269 s on 16 vCPUs (Intel Xeon).", "r²SCAN+rVV10 single point of the bulk crystal in our DFT code, with a search for lower electronic states (16 atoms): 11 s on 16 vCPUs (AMD EPYC).", "rev-vdW-DF2 single point of the bulk crystal in our DFT code, with a search for lower electronic states (16 atoms): 7 s on 16 vCPUs (AMD EPYC).", "RPBE single point of the bulk crystal in our DFT code, with a search for lower electronic states (16 atoms): 6 s on 16 vCPUs (AMD EPYC).", "HSE06-D3(BJ) single point of the bulk crystal in our DFT code, with a search for lower electronic states (16 atoms): 19 s on one H100.", "ωB97M-V single point of the bulk crystal in our DFT code, with a search for lower electronic states (16 atoms): 21 s on one H100."]}